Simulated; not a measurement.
{"formula": "La3IrIn", "space_group": "P2_1/m", "property": "orbital make-up of the electronic states", "method": {"name": "r²SCAN, with Löwdin's projections of the states", "program": "our DFT code", "known_error": "In our tests on 61 crystals, our DFT code and VASP agreed within 0.05 eV on a centre and 1 point on a share nine times in ten, but another choice of orbitals often changes a share by 10 to 60% of itself, and typically moves a centre by 0.1 eV, or by 0.3 for an early metal's d and 0.7 for a metal's p."}, "notes": ["Our DFT code projects the states on free atoms' orbitals, made orthogonal by Löwdin's method, and our own script averages over energy, so counts and shares are approximate.", "A shell's centre is the mean energy of the middle 80% of its filled states, over all its element's atoms, and its marks are the means around their 10% and 90% points. Its count includes its share of the bonds, so a formally empty shell has one too.", "Energies are from the Fermi level, and states are counted down to −12 eV, or −17 for La 5d, In 5s and In 5p. A shell may have gaps between its marks, so its centre is a mean and needn't be a level. Weight in a distant band can pull a mark far out, and the centre too.", "Densities of states are of both spins, and are converged to about 5%, except beside narrow peaks and in dips. Those at the Fermi level are averaged over about 0.1 eV, so beside a steep edge they take in its tail.", "The rest of the states lies in shells that aren't named, such as most elements' outer s, or in no orbital, as between the atoms. Most metals' empty p shells aren't projected on, so their neighbours' counts and shares take in part of that weight.", "The d shell of La is wide enough to take in part of the neighbours' states, so its weight in the filled states and at the Fermi level can be too high.", "The f shell of La is empty in the free atom, so its count is mixed in from other states, and its weight in the filled states and at the Fermi level depends much on the projection.", "These states are calculated without spin–orbit coupling, which would split In 5p and Ir 5d."], "structure": {"cell": {"a": 5.977, "b": 7.6, "c": 7.299, "beta": 109.55}, "sites": [["La", "2e", 0.1401, 0.25, 0.139], ["La", "4f", 0.3185, 0.018, 0.7148], ["Ir", "2e", 0.6181, 0.25, 0.0122], ["In", "2e", 0.7972, 0.25, 0.6856]], "relaxed_in": "r²SCAN", "starting_structure": "a calculated one from the Open Quantum Materials Database"}, "values": {"filled_shells": {"La 5d": {"electrons_per_atom": 2.1, "centre_eV": -1.86, "lower_mark_eV": -4.1, "upper_mark_eV": -0.3}, "La 4f": {"electrons_per_atom": 0.2, "centre_eV": -1.77, "lower_mark_eV": -3.3, "upper_mark_eV": -0.2}, "Ir 5d": {"electrons_per_atom": 7.9, "centre_eV": -2.81, "lower_mark_eV": -3.5, "upper_mark_eV": -2.1}, "In 5s": {"electrons_per_atom": 1.2, "centre_eV": -5.42, "lower_mark_eV": -5.9, "upper_mark_eV": -3.1}, "In 5p": {"electrons_per_atom": 2.3, "centre_eV": -1.32, "lower_mark_eV": -3.1, "upper_mark_eV": -0.4}}, "states_at_the_fermi_level_per_eV_per_atom": 0.81, "mean_states_per_eV_per_atom_in_ranges_from_the_fermi_level": {"−1.5 to 0 eV": 0.78, "−0.3 to 0 eV": 0.73, "0 to 0.3 eV": 0.78, "0 to 1.5 eV": 1.13}, "shares_at_the_fermi_level_percent": {"La 5d": 65, "In 5p": 11, "La 4f": 6, "Ir 5d": 5, "In 5s": 1, "the rest": 12}, "states_at_the_fermi_level_per_eV_per_atom_of_its_element": {"La 5d": 0.88, "La 4f": 0.083, "Ir 5d": 0.19, "In 5s": 0.022, "In 5p": 0.43}}, "ground_state": {"method": "r²SCAN", "program": "our DFT code", "energy_above_hull_meV_per_atom": 24, "magnetic_order": "none"}, "notes_on_the_results": {"notes": ["Within 1.5 eV of the Fermi level the density of states, per eV and atom and averaged over about 0.1 eV, is highest (2.12) at the upper end of that range. Within 1.5 eV of the Fermi level it is lowest (0.50) at −1.20 eV.", "The remaining notes are on the crystal's structure and ground state.", "Another structure of this formula, one from OQMD in space group Cmmm, lies 14 meV per atom below the crystal."]}, "run_times": {"this_property": ["Our DFT code, r²SCAN single point with density of states (10 atoms, 175 k-points, 1,080-point k-mesh for the density of states): 1.7 min on 16 vCPUs (Intel Xeon)."]}}